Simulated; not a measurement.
{"series": "The ions of ZrFₙ, in the gas", "what_changes": "the number of F ligands, n", "about": "These values are gathered from the members' own records, and the series may have further members that aren't given here. A pair of members is compared in the methods that have both. The methods disagree on it if two put it in opposite orders, each by more than any stated margin, and it's otherwise too close to tell if one is within that margin. Signs are counted likewise. A percentage is null where the mean size is within the margin. Agreement between methods doesn't show that they're right.", "quantities": [{"quantity": "the vertical ionisation energy, in eV", "methods_and_checks": ["Single points in PySCF, in a triple-zeta basis with diffuse functions (quadruple zeta for CCSD(T)), on ωB97X-D3(BJ) structures, with a shared spin–orbit shift and, unless the value is vertical, zero-point energy. A member may never have been made. The check that follows covers only the members that are marked as within it. On 24 measured vertical ionisation energies of transition metals' compounds (d⁰ and d¹⁰ halides and oxides, metallocenes and two carbonyls), ωB97M-V is off by a mean of 0.22 eV (2.3%), which passes the limit of 5% that was set beforehand, as do its trends."], "members": [{"member": "ZrF", "note": "It's within the check. The methods disagree on the spin of ZrF: the quartet is lower in PBE0-D3(BJ) and r²SCAN-D4, by up to 0.18 eV. The relaxed ZrF is taken as the doublet in every method. In the reference determinant of B2GP-PLYP-D3(BJ), ZrF is a mixture of spins (⟨S²⟩ is 0.92, against 0.75 for a pure doublet), which makes B2GP-PLYP-D3(BJ) less sure.", "ωB97M-V": 6.75, "PBE0-D3(BJ)": 6.58, "r²SCAN-D4": 6.65, "B2GP-PLYP-D3(BJ)": 6.72, "CCSD(T)": 6.92}, {"member": "ZrF3", "note": "It's within the check.", "ωB97M-V": 8.15, "PBE0-D3(BJ)": 8.24, "r²SCAN-D4": 8.16, "B2GP-PLYP-D3(BJ)": 8.19, "CCSD(T)": 8.19}, {"member": "ZrF4", "note": "It's within the check.", "ωB97M-V": 15.06, "PBE0-D3(BJ)": 14.48, "r²SCAN-D4": 13.85, "B2GP-PLYP-D3(BJ)": 15.05, "CCSD(T)": 15.37}], "agreement": {"margin": 0.05, "all methods": {"on_each_member's_sign": {"agree": 3, "disagree": 0}, "on_each_pair's_order": {"agree": 3, "disagree": 0}}, "PBE0-D3(BJ) against ωB97M-V": {"on_each_member's_sign": {"agree": 3, "disagree": 0}, "on_each_pair's_order": {"agree": 3, "disagree": 0}, "mean_difference": -0.22, "mean_absolute_difference_as_percent_of_the_mean_size": 2.8, "mean_absolute_difference_in_changes_between_members_as_percent_of_their_mean_size": 8.1}, "r²SCAN-D4 against ωB97M-V": {"on_each_member's_sign": {"agree": 3, "disagree": 0}, "on_each_pair's_order": {"agree": 3, "disagree": 0}, "mean_difference": -0.433, "mean_absolute_difference_as_percent_of_the_mean_size": 4.4, "mean_absolute_difference_in_changes_between_members_as_percent_of_their_mean_size": 14.7}, "B2GP-PLYP-D3(BJ) against ωB97M-V": {"on_each_member's_sign": {"agree": 3, "disagree": 0}, "on_each_pair's_order": {"agree": 3, "disagree": 0}, "mean_difference": 0.0, "mean_absolute_difference_as_percent_of_the_mean_size": 0.3, "mean_absolute_difference_in_changes_between_members_as_percent_of_their_mean_size": 0.8}, "CCSD(T) against ωB97M-V": {"on_each_member's_sign": {"agree": 3, "disagree": 0}, "on_each_pair's_order": {"agree": 3, "disagree": 0}, "mean_difference": 0.173, "mean_absolute_difference_as_percent_of_the_mean_size": 1.7, "mean_absolute_difference_in_changes_between_members_as_percent_of_their_mean_size": 3.2}}}, {"quantity": "the adiabatic ionisation energy, in eV", "methods_and_checks": ["Single points in PySCF, in a triple-zeta basis with diffuse functions (quadruple zeta for CCSD(T)), on ωB97X-D3(BJ) structures, with a shared spin–orbit shift and, unless the value is vertical, zero-point energy. A member may never have been made. Each ion has the lowest form that any start reached. Other isomers weren't searched for, and may lie lower. The check that follows covers only the members that are marked as within it. On 23 measured adiabatic ionisation energies of transition metals' compounds (small oxides, carbonyls, Cp compounds and three monofluorides), ωB97M-V is off by a mean of 0.22 eV (2.9%), which passes the limit of 5% that was set beforehand, as do its trends."], "members": [{"member": "ZrF", "note": "The methods disagree on the spin of ZrF: the quartet is lower in PBE0-D3(BJ) and r²SCAN-D4, by up to 0.18 eV. The relaxed ZrF is taken as the doublet in every method. In the reference determinant of B2GP-PLYP-D3(BJ), ZrF is a mixture of spins (⟨S²⟩ is 0.92, against 0.75 for a pure doublet), which makes B2GP-PLYP-D3(BJ) less sure.", "ωB97M-V": 6.77, "PBE0-D3(BJ)": 6.55, "r²SCAN-D4": 6.65, "B2GP-PLYP-D3(BJ)": 6.7, "CCSD(T)": 6.9}, {"member": "ZrF3", "ωB97M-V": 7.88, "PBE0-D3(BJ)": 7.91, "r²SCAN-D4": 7.85, "B2GP-PLYP-D3(BJ)": 7.94, "CCSD(T)": 7.93}, {"member": "ZrF4", "ωB97M-V": 13.81, "PBE0-D3(BJ)": 13.65, "r²SCAN-D4": 13.46, "B2GP-PLYP-D3(BJ)": 14.03, "CCSD(T)": 14.13}], "agreement": {"margin": 0.05, "all methods": {"on_each_member's_sign": {"agree": 3, "disagree": 0}, "on_each_pair's_order": {"agree": 3, "disagree": 0}}, "PBE0-D3(BJ) against ωB97M-V": {"on_each_member's_sign": {"agree": 3, "disagree": 0}, "on_each_pair's_order": {"agree": 3, "disagree": 0}, "mean_difference": -0.117, "mean_absolute_difference_as_percent_of_the_mean_size": 1.4, "mean_absolute_difference_in_changes_between_members_as_percent_of_their_mean_size": 3.6}, "r²SCAN-D4 against ωB97M-V": {"on_each_member's_sign": {"agree": 3, "disagree": 0}, "on_each_pair's_order": {"agree": 3, "disagree": 0}, "mean_difference": -0.167, "mean_absolute_difference_as_percent_of_the_mean_size": 1.8, "mean_absolute_difference_in_changes_between_members_as_percent_of_their_mean_size": 4.5}, "B2GP-PLYP-D3(BJ) against ωB97M-V": {"on_each_member's_sign": {"agree": 3, "disagree": 0}, "on_each_pair's_order": {"agree": 3, "disagree": 0}, "mean_difference": 0.07, "mean_absolute_difference_as_percent_of_the_mean_size": 1.2, "mean_absolute_difference_in_changes_between_members_as_percent_of_their_mean_size": 4.1}, "CCSD(T) against ωB97M-V": {"on_each_member's_sign": {"agree": 3, "disagree": 0}, "on_each_pair's_order": {"agree": 3, "disagree": 0}, "mean_difference": 0.167, "mean_absolute_difference_as_percent_of_the_mean_size": 1.8, "mean_absolute_difference_in_changes_between_members_as_percent_of_their_mean_size": 3.8}}}, {"quantity": "the adiabatic electron affinity, in eV", "methods_and_checks": ["Single points in PySCF, in a triple-zeta basis with diffuse functions (quadruple zeta for CCSD(T)), on ωB97X-D3(BJ) structures, with a shared spin–orbit shift and, unless the value is vertical, zero-point energy. A member may never have been made. Each ion has the lowest form that any start reached. Other isomers weren't searched for, and may lie lower. The check that follows covers only the members that are marked as within it. On 36 measured adiabatic electron affinities of transition metals' compounds (mostly oxides and carbonyls, with only two halides), ωB97M-V is off by a mean of 0.20 eV (9.8%), which passes the limit of 12% that was set beforehand, as do its trends."], "members": [{"member": "ZrF", "note": "The methods disagree on the spin of ZrF: the quartet is lower in PBE0-D3(BJ) and r²SCAN-D4, by up to 0.18 eV. The relaxed ZrF is taken as the doublet in every method. In the reference determinant of B2GP-PLYP-D3(BJ), ZrF is a mixture of spins (⟨S²⟩ is 0.92, against 0.75 for a pure doublet), which makes B2GP-PLYP-D3(BJ) less sure. Its own record has more doubts.", "ωB97M-V": 0.78, "PBE0-D3(BJ)": 0.99, "r²SCAN-D4": 0.85, "B2GP-PLYP-D3(BJ)": 0.71, "CCSD(T)": 0.78}, {"member": "ZrF3", "ωB97M-V": 1.01, "PBE0-D3(BJ)": 0.9, "r²SCAN-D4": 0.83, "B2GP-PLYP-D3(BJ)": 1.02, "CCSD(T)": 1.12}, {"member": "ZrF4", "ωB97M-V": 0.55, "PBE0-D3(BJ)": 0.55, "r²SCAN-D4": 0.57, "B2GP-PLYP-D3(BJ)": 0.55, "CCSD(T)": 0.55}], "agreement": {"margin": 0.05, "all methods": {"on_each_member's_sign": {"agree": 3, "disagree": 0}, "on_each_pair's_order": {"agree": 2, "disagree": 1}}, "PBE0-D3(BJ) against ωB97M-V": {"on_each_member's_sign": {"agree": 3, "disagree": 0}, "on_each_pair's_order": {"agree": 2, "disagree": 1}, "mean_difference": 0.0333, "mean_absolute_difference_as_percent_of_the_mean_size": 13.7, "mean_absolute_difference_in_changes_between_members_as_percent_of_their_mean_size": 69.6}, "r²SCAN-D4 against ωB97M-V": {"on_each_member's_sign": {"agree": 3, "disagree": 0}, "on_each_pair's_order": {"agree": 2, "disagree": 0, "too_close_to_tell": 1}, "mean_difference": -0.03, "mean_absolute_difference_as_percent_of_the_mean_size": 11.5, "mean_absolute_difference_in_changes_between_members_as_percent_of_their_mean_size": 54.3}, "B2GP-PLYP-D3(BJ) against ωB97M-V": {"on_each_member's_sign": {"agree": 3, "disagree": 0}, "on_each_pair's_order": {"agree": 3, "disagree": 0}, "mean_difference": -0.02, "mean_absolute_difference_as_percent_of_the_mean_size": 3.4, "mean_absolute_difference_in_changes_between_members_as_percent_of_their_mean_size": 17.4}, "CCSD(T) against ωB97M-V": {"on_each_member's_sign": {"agree": 3, "disagree": 0}, "on_each_pair's_order": {"agree": 3, "disagree": 0}, "mean_difference": 0.0367, "mean_absolute_difference_as_percent_of_the_mean_size": 4.7, "mean_absolute_difference_in_changes_between_members_as_percent_of_their_mean_size": 23.9}}}, {"quantity": "the peak of the total cross section for ionisation by electrons, in Å²", "methods_and_checks": ["The binary-encounter-Bethe (BEB) model, on PySCF's Hartree–Fock orbitals with its threshold moved to DFT's ionisation energy, or on G₀W₀'s levels from ωB97X-D3(BJ). Both have core potentials beyond Ne. On 1 measured peak cross section of a transition metal's compound, BEB on Hartree–Fock's levels is off by 0.30 Å² (2.0%), but that is too few to judge."], "members": [{"member": "ZrF", "note": "The methods disagree on the spin of ZrF: the quartet is lower in PBE0-D3(BJ) and r²SCAN-D4, by up to 0.18 eV. The relaxed ZrF is taken as the doublet in every method. In the reference determinant of B2GP-PLYP-D3(BJ), ZrF is a mixture of spins (⟨S²⟩ is 0.92, against 0.75 for a pure doublet), which makes B2GP-PLYP-D3(BJ) less sure.", "BEB on Hartree–Fock's levels": 6.51, "BEB on G₀W₀'s levels": 7.52}, {"member": "ZrF3", "BEB on Hartree–Fock's levels": 6.55, "BEB on G₀W₀'s levels": 7.85}, {"member": "ZrF4", "BEB on Hartree–Fock's levels": 7.57, "BEB on G₀W₀'s levels": 8.35}], "agreement": {"BEB on G₀W₀'s levels against BEB on Hartree–Fock's levels": {"on_each_member's_sign": {"agree": 3, "disagree": 0}, "on_each_pair's_order": {"agree": 3, "disagree": 0}, "mean_difference": 1.03, "mean_absolute_difference_as_percent_of_the_mean_size": 15.0, "mean_absolute_difference_in_changes_between_members_as_percent_of_their_mean_size": 49.1}}}, {"quantity": "the mean static electronic polarisability, in Å³", "methods_and_checks": ["ωB97M-V without its VV10 term, in PySCF, with all electrons in x2c-TZVPPall and diffuse functions. The polarisability is the electronic part alone, from the dipole in small static fields. The check that follows covers only the members that are marked as within it. On 16 measured polarisabilities (of hydrides, halides, three metallocenes and OsO4), ωB97M-V is off by a mean of 0.31 Å³ (3.6%), which passes the limit of 6% that was set beforehand, as do its trends."], "members": [{"member": "ZrF", "note": "The methods disagree on the spin of ZrF: the quartet is lower in PBE0-D3(BJ) and r²SCAN-D4, by up to 0.18 eV. The relaxed ZrF is taken as the doublet in every method. In the reference determinant of B2GP-PLYP-D3(BJ), ZrF is a mixture of spins (⟨S²⟩ is 0.92, against 0.75 for a pure doublet), which makes B2GP-PLYP-D3(BJ) less sure.", "ωB97M-V": 15.3}, {"member": "ZrF3", "ωB97M-V": 6.65}, {"member": "ZrF4", "ωB97M-V": 5.2}]}]}